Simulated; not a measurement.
{"formula": "BaSn2Bi3", "space_group": "Pmmn", "property": "optical response and colour of a metal", "method": {"name": "r²SCAN+rVV10", "program": "dft", "known_error": "In our tests on 21 metals, its reflectance near 633 nm missed the measured one by 4 percentage points in the median, but by 19 to 28 in copper, TiN and AuAl₂, and in an earlier test by 38 in VN."}, "notes": ["The spectrum is that of independent particles, without local fields or spin–orbit coupling. The free electrons' damping isn't calculated, but taken as 0.1 eV. The transitions between bands are smeared by 0.1 eV, and their lifetimes, which would smooth peaks and dips, are left out.", "A reflectance is a flat surface's at normal incidence, and the colour is that of its mirror reflection in daylight. They and ε are means over polarisations. The film is free-standing and has that mean ε, and the sunlight is AM1.5G. The sphere is far smaller than the wavelength, and a value for a range is a mean over photon energy.", "The lowest plasmon is taken as the first energy at which ε₁ rises through zero with an ε₂ under 2, or under 5 if that zero is sharp. The strongest peak of energy loss can lie far higher. Over 8 eV ε₁ often grazes zero, so the plasmon can be many eV wide, and another zero could have counted. Its energy hasn't been tested against measurement."], "structure": {"origin_choice": 2, "cell": {"a": 4.405, "b": 16.774, "c": 5.601}, "sites": [["Ba", "2a", 0.25, 0.25, 0.2653], ["Sn", "4e", 0.25, 0.5888, 0.5739], ["Bi", "2b", 0.25, 0.75, 0.2368], ["Bi", "4e", 0.25, 0.0866, 0.7964]], "relaxed_in": "r²SCAN+rVV10", "starting_structure": "a calculated one from the Alexandria database"}, "values": {"unscreened_plasma_energy_of_free_electrons_eV": 3.44, "least_unscreened_plasma_energy_over_polarisations_eV": 1.4, "polarisation_of_plasmon_and_onset": "along b", "lowest_plasmon_eV": 11.05, "interband_onset_eV": null, "reflectance_percent": {"450 nm": 60, "550 nm": 59, "633 nm": 57, "650 nm": 58}, "permittivity_at_633_nm": {"ε1": -0.65, "ε2": 21}, "interband_ε2": {"0.5 eV": 37, "0.75 eV": 39, "1 eV": 34, "1.25 eV": 32, "1.5 eV": 28, "2 eV": 21, "3 eV": 16, "5 eV": 5.1}, "plasmonic_quality_−ε1/ε2_at_633_nm": 0.03, "colour_CIELAB": {"L*": 81, "a*": -1, "b*": -1, "C*": 1}, "sunlight_absorbed_by_an_opaque_piece_percent": 41, "daylight_through_a_10_nm_film_percent": 22, "width_of_hyperbolic_range_eV": 0.0, "absorption_of_a_small_sphere_in_water_um2_per_um3": {"400 to 700 nm": 11, "700 to 1350 nm": 3.7}, "mean_interband_ε2_from_800_to_2500_nm": 34}, "ground_state": {"method": "r²SCAN+rVV10", "program": "dft", "energy_above_hull_meV_per_atom": 116, "magnetic_order": "none"}, "notes_on_the_results": {"notes": ["The free electrons' plasma energy is 3.44 eV (3.4 along a, 4.7 along b and 1.4 along c). The plasmon is given for light polarised along b, where the crystal conducts best. With the transitions between bands, the lowest plasmon lies at 11.05 eV, where that polarisation's ε₁ rises through zero and ε₂, with the free electrons' part, is 0.62.", "For light polarised along b, the ε₂ of the transitions between bands is already over 1 at 0.3 eV, the lowest energy that is looked at, so no onset is given. A clear window, in which it stays under 1 just above the plasmon, is looked for only where the plasmon lies under 5 eV.", "At 633 nm, by axis, ε is 2.5 + 22i along a, −19 + 25i along b and 15 + 16i along c. Depending on the polarisation, it reflects 53% along a, 73% along b and 46% along c, a contrast of 28 points by the unrounded values.", "The absorption of a small sphere of it in water has no strong, clear peak between 0.5 and 5 eV, but rises to 105 μm² per μm³ by 5 eV. The sphere's plasmon needs ε₁ near −3.5 and a small ε₂.", "From 0.3 eV, the lowest energy that is looked at, to 3.22 eV, ε₁ is negative for one polarisation and positive for another. But to count as hyperbolic it has to be larger in size than ε₂ in both, and no such range is 0.05 eV wide. Within that stretch it comes nearest at 2.17 eV, where ε is 2.0 + 22i along a, −17 + 20i along b and 16 + 18i along c."]}, "run_times": {"this_property": ["r²SCAN+rVV10 single point with independent-particle optics (12 atoms, 144 k-points, 204 bands, k·p interpolation between the k-points): 65 s on 16 vCPUs (AMD EPYC)."]}}